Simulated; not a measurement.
{"step": "H in the O vacancy → the vacancy + H on a nearby anion, in a cell of charge +1", "site": "a vacancy of O", "place": "0.0 Å into the amorphous Al₂O₃ from interface 1, orthorhombic HfO₂(100) under amorphous Al₂O₃", "stack": "orthorhombic HfO₂(100) on amorphous Al₂O₃", "series": ["H in the O vacancy → the vacancy + H on a nearby anion, in a cell of charge +1, at the vacancy that O149 leaves in a stack of orthorhombic HfO₂(100) on amorphous Al₂O₃, and in stacks of the same bonding, by the share of Zr among Hf and Zr"], "model": "The clean cell has 285 atoms and is 11.3 × 11.3 Å in the plane. It repeats 13 Å of orthorhombic HfO₂ and 11 Å of amorphous Al₂O₃, with no vacuum. The periodic stack has 13 Å of orthorhombic HfO₂(100), at its own lattice, and 11 Å of amorphous Al₂O₃, with two abrupt interfaces and no hydrogen. The crystal's longest axis is normal to the interfaces, so it is polarised along them, and not across them. The glass was melted and quenched between the crystal's faces, with springs to keep the crystal whole, on the learned potential NEP89, and then annealed on the learned potential PET-MAD, while a restraint kept the layers from polarising along the normal. This one was chosen from 8 that r²SCAN relaxed, by their energies, gaps, built-in fields and odd coordinations. r²SCAN aged it by keeping whichever of 280 local disturbances lowered it, and relaxed its atoms and its period. It is one model of many possible local structures.", "method": "Plane-wave PAW DFT in our DFT code, with waves that fade out about a cutoff of 510 eV and end at 561, the one k-point (¼, ¼, ¼) and 0.01 eV of Gaussian smearing. A model of springs sketched routes for this step, with its possible partners and the sides from which they meet. A learned potential followed those, and proposed 4 routes. The meta-GGA r²SCAN took a single point at each one's top, and relaxed the ends of the lowest 2, with all atoms free in a fixed lattice. It ran a climbing-image nudged elastic band of five inner images on 1 of them. The screened hybrid HSE06 then relaxed that route's ends and band again. The values in the double range-separated hybrid HISS are single points on HSE06's structures. A charge's periodic images are removed by this study's own solution of Komsa and Pasquarello's model for layered dielectrics. A band edge is the bulk's in the same functional, lined up by the potential in its layer. Every functional's start, top and end were solved with a search for lower electronic states. This is one step at one site of one model, and another mechanism can be lower. The energies have no vibrations, tunnelling or temperature.", "known_errors": "Against 10 measured activation energies of H₂'s reaction with dangling bonds and of the H's loss, with zero-point terms, HSE06 was 0.35 eV off on average (16% of their size). That missed our marks, but beat predicting no change between like cases. The others' mean misses were: HISS 0.36 eV (17%), r²SCAN 0.39 eV (18%). At the Si and Ge of a channel, its barriers counted from H₂ in the gas were on average 0.33 eV too low (21%), and its energies to free an H atom 0.48 eV too high (18%). Some of the measured barriers count from H₂ dissolved in the oxide, which could move that first error by 0.1 eV (6%) either way. Those are all in Si, SiGe, SiC or SiO₂, and no other material's, passivant's or step's energy was checked. In 162 cases drawn at random, a wider search from another seed found a top over 0.1 eV lower in r²SCAN for 11, by up to 1.05 eV (65% of its barrier). In 124 cases, VASP's r²SCAN barrier on the same structures differed by 0.01 eV on average (0.9%).", "notes": ["In r²SCAN another route's end, with the products placed otherwise, lies 0.14 eV under this one's, so the barrier from there is that much higher."], "conventions": "The reaction energy is the end's less the start's. Each is this route's own local minimum, with the reactants or the products side by side, and their lowest form can lie well under it. Atoms keep their numbers in the clean stack, but for added ones and the site's own H, which follow those, and z runs across the layers. Each near atom is given in one periodic image, so a bond may cross the cell's edge. An IAO charge is an atom's charge in our DFT code's intrinsic atomic orbitals. This thin cell's gap is wider than the bulk's, so it can hold a carrier on atoms that it would leave in a thick layer.", "bonds_in_HSE06": {"broken": ["Hf42–H286", "Hf49–H286", "Al200–O253"], "formed": ["Al200–O254", "O253–H286"]}, "barrier_eV": {"HSE06": 2.69, "HISS": 3.0, "r²SCAN": 2.7}, "reverse_barrier_eV": {"HSE06": 0.11, "HISS": 0.15, "r²SCAN": 0.04}, "reaction_energy_eV": {"HSE06": 2.58, "HISS": 2.85, "r²SCAN": 2.66}, "agreement_of_the_functionals": {"spread_of_the_barrier": "0.31 eV, or 12% of HSE06's barrier", "all_give_the_reaction_energy_one_sign": true}, "paths": {"HSE06": {"distance_along_it_angstrom": [0.0, 0.5, 0.97, 1.46, 2.0, 2.48, 2.95], "uncorrected_energy_eV": [0.0, 0.06, 0.37, 0.82, 1.71, 2.7, 2.6], "lengths_angstrom": {"Hf42–H286": [2.11, 2.14, 2.21, 2.2, 2.25, 2.42, 2.65], "Hf49–H286": [2.0, 2.02, 2.2, 2.62, 3.01, 3.23, 3.62], "Al180–H286": [2.53, 2.55, 2.47, 2.4, 2.23, 2.08, 2.08], "Al200–O253": [1.82, 1.85, 2.06, 2.34, 2.48, 2.54, 2.57], "Al200–O254": [2.8, 2.66, 2.27, 2.05, 1.97, 1.93, 1.9], "O253–H286": [2.74, 2.77, 2.67, 2.42, 1.82, 1.21, 1.01]}}, "r²SCAN": {"distance_along_it_angstrom": [0.0, 0.5, 1.04, 1.52, 2.02, 2.54, 2.87], "uncorrected_energy_eV": [0.0, 0.06, 0.43, 0.86, 1.69, 2.72, 2.68], "lengths_angstrom": {"Hf42–H286": [2.1, 2.14, 2.21, 2.18, 2.24, 2.44, 2.61], "Hf49–H286": [1.99, 2.02, 2.24, 2.68, 3.03, 3.28, 3.54], "Al180–H286": [2.55, 2.56, 2.48, 2.41, 2.24, 2.08, 2.08], "Al200–O253": [1.82, 1.85, 2.11, 2.36, 2.47, 2.53, 2.55], "Al200–O254": [2.79, 2.66, 2.21, 2.03, 1.97, 1.93, 1.91], "O253–H286": [2.75, 2.77, 2.66, 2.4, 1.84, 1.18, 1.03]}}}, "hydrogen's_vibrations_in_r²SCAN": {"moving_atoms_with_all_others_held": ["H286"], "harmonic_modes_per_cm": {"start": [876, 1062, 1410], "top": ["789i", 942, 1274], "end": [782, 1100, 2343]}, "zero_point_energy_to_add_eV": {"barrier": {"H": -0.07, "D": -0.05}, "reverse_barrier": {"H": -0.125, "D": -0.088}, "reaction_energy": {"H": 0.054, "D": 0.038}}}, "rates": {"about": "Estimates as (kT/h) exp(−barrier/kT), with any zero-point term above, and with no entropy or tunnelling. They are for atoms that already lie as at that end, so the supply of a reactant isn't in them. A barrier under 0.15 eV has none, nor has a path with no top between its ends, or an end that is held or that lies over a dip. The isotope ratio is from the harmonic partition functions of the modes above. An error of 0.1 eV is a factor of 18 at 125 °C, and of 6 at 400 °C.", "forward at 125 °C": {"log10_per_second": {"HSE06": -20.2, "HISS": -24.2, "r²SCAN": -20.4}, "spread_in_decades": 4.0, "rate_over_that_with_D_for_every_moving_H": 1.9}, "forward at 400 °C": {"log10_per_second": {"HSE06": -6.5, "HISS": -8.8, "r²SCAN": -6.5}, "spread_in_decades": 2.3, "rate_over_that_with_D_for_every_moving_H": 1.6}}, "electrons_in_HSE06": {"gap of orthorhombic HfO₂, eV": 6.03, "start": {"iao_charges": {"H286": -0.28, "Al161": 1.34, "Hf49": 1.54, "Al180": 1.22, "Hf42": 1.51, "O253": -0.86}, "localised orbitals over the valence edge of orthorhombic HfO₂": [{"eV": 5.91, "spin": "both", "filling": 0.0, "largest_shares": {"Hf49": 0.2, "Hf44": 0.07, "Hf40": 0.07, "Hf38": 0.05}}]}, "top": {"iao_charges": {"H286": 0.13, "Al161": 1.19, "Hf49": 1.49, "Al180": 1.21, "Hf42": 1.41, "O253": -0.81}, "localised orbitals over the valence edge of orthorhombic HfO₂": [{"eV": 2.93, "spin": "both", "filling": 1.0, "largest_shares": {"H286": 0.29, "O253": 0.12, "Hf49": 0.11, "Hf42": 0.08}}, {"eV": 5.66, "spin": "both", "filling": 0.0, "largest_shares": {"Hf49": 0.19, "Hf42": 0.17, "H286": 0.09, "O107": 0.06}}]}, "end": {"iao_charges": {"H286": 0.3, "Al161": 1.13, "Hf49": 1.44, "Al180": 1.2, "Hf42": 1.39, "O253": -0.78}, "localised orbitals over the valence edge of orthorhombic HfO₂": [{"eV": 3.21, "spin": "both", "filling": 1.0, "largest_shares": {"H286": 0.2, "Hf49": 0.16, "Hf42": 0.11, "Al161": 0.09}}, {"eV": 5.7, "spin": "both", "filling": 0.0, "largest_shares": {"Hf42": 0.18, "Hf49": 0.15, "H286": 0.09, "O107": 0.05}}]}}, "ends_in_HSE06": {"start": [{"atom": "H286", "bonds_angstrom": {"Hf49": 1.995, "Hf42": 2.112}, "bond_angles_degrees": [114.7]}, {"atom": "Al161", "bonds_angstrom": {"O238": 1.741, "O141": 1.774, "O271": 1.788, "O211": 1.804}, "bond_angles_degrees": [86.6, 102.2, 104.5, 107.8, 110.1, 135.0]}, {"atom": "Hf49", "bonds_angstrom": {"H286": 1.995, "O125": 2.041, "O115": 2.047, "O141": 2.087, "O107": 2.219, "O139": 2.231, "O265": 2.284}}, {"atom": "Al180", "bonds_angstrom": {"O253": 1.799, "O211": 1.813, "O265": 1.835, "O137": 1.837, "O237": 1.854}}, {"atom": "Hf42", "bonds_angstrom": {"O94": 2.06, "O131": 2.076, "O130": 2.077, "H286": 2.112, "O227": 2.154, "O114": 2.168, "O107": 2.204}}, {"atom": "O253", "bonds_angstrom": {"Al180": 1.799, "Al200": 1.82, "Hf47": 2.121}, "bond_angles_degrees": [99.0, 102.5, 157.3]}], "end": [{"atom": "H286", "bonds_angstrom": {"O253": 1.008}}, {"atom": "Al161", "bonds_angstrom": {"O238": 1.784, "O271": 1.796, "O141": 1.816, "O211": 1.851}, "bond_angles_degrees": [84.6, 96.4, 98.9, 104.0, 114.9, 139.2]}, {"atom": "Hf49", "bonds_angstrom": {"O141": 2.054, "O125": 2.074, "O115": 2.077, "O107": 2.19, "O265": 2.264, "O139": 2.327}}, {"atom": "Al180", "bonds_angstrom": {"O211": 1.801, "O265": 1.821, "O237": 1.829, "O253": 1.831, "O137": 1.835}}, {"atom": "Hf42", "bonds_angstrom": {"O131": 2.057, "O94": 2.086, "O130": 2.123, "O227": 2.132, "O114": 2.176, "O107": 2.207}}, {"atom": "O253", "bonds_angstrom": {"H286": 1.008, "Al180": 1.831, "Hf47": 2.146}, "bond_angles_degrees": [89.6, 99.9, 115.3]}]}, "near_atoms_in_HSE06_angstrom": {"start": {"H286": [-1.12, 0.47, -0.62], "O253": [0.98, -1.04, 0.3], "Al180": [-0.66, -1.77, 0.48], "Hf42": [0.27, 1.48, -1.85], "Al157": [0.1, 2.27, 1.39], "O130": [0.42, -0.51, -2.44], "O211": [-1.06, -0.86, 2.0], "O283": [1.44, 1.15, 1.78], "Al161": [-2.22, 0.5, 1.75], "O227": [2.14, 1.3, -0.79], "Hf47": [1.55, -1.97, -1.52], "O265": [-2.39, -1.6, -0.1], "O131": [-0.23, 2.73, -0.27], "Al200": [2.33, 0.14, 0.58], "O137": [-0.37, -2.67, -1.09], "O271": [-1.28, 1.9, 2.36], "Hf49": [-2.91, 0.18, -1.44], "O107": [-1.54, 0.97, -3.0], "O261": [3.32, -1.28, -0.35], "O141": [-3.29, 1.01, 0.43], "O237": [-0.35, -3.36, 1.38], "O274": [2.02, -3.68, -0.36], "Al192": [1.42, -3.7, 1.29], "O254": [4.83, 0.96, -0.38], "Al155": [-1.82, -4.27, 1.77]}, "top, those over 0.1 Å from the start": {"H286": [0.0, 0.0, 0.0], "O253": [0.76, -0.92, 0.21], "Al180": [-0.74, -1.87, 0.51], "Al157": [0.21, 2.15, 1.26], "O211": [-1.1, -1.0, 2.05], "O283": [1.7, 1.17, 1.71], "Al161": [-2.08, 0.5, 1.64], "O227": [2.15, 1.4, -0.87], "O131": [-0.15, 2.89, -0.33], "Al200": [2.88, 0.45, 0.52], "O271": [-1.13, 1.84, 2.34], "O261": [3.25, -1.22, -0.3], "O254": [4.6, 0.97, -0.19]}, "end, those over 0.1 Å from the start": {"H286": [0.34, -0.14, 0.2], "O253": [0.83, -1.01, 0.3], "Al180": [-0.76, -1.88, 0.52], "Al157": [0.2, 2.16, 1.26], "O211": [-1.1, -0.99, 2.04], "O283": [1.7, 1.16, 1.7], "Al161": [-2.07, 0.53, 1.61], "O227": [2.14, 1.38, -0.86], "O131": [-0.11, 2.92, -0.32], "Al200": [2.92, 0.46, 0.52], "O271": [-1.13, 1.87, 2.35], "O254": [4.6, 0.98, -0.19]}}, "run_times": ["r²SCAN relaxation in our DFT code (285 atoms): 126 s on 16 vCPUs (AMD EPYC).", "r²SCAN single point with a search for lower states in our DFT code, 4 runs (285 atoms): 285 to 2,900 s each on 16 vCPUs (AMD EPYC, Intel Xeon).", "sketches of the reaction's routes from a model of springs: 4 s on 2 vCPUs (AMD EPYC).", "searches for saddles and their ends with a learned potential, and not DFT (285 atoms): 36 s on one shared H100.", "r²SCAN single point in our DFT code, 4 runs (285 atoms): 61 to 147 s each on 16 vCPUs (AMD EPYC, Intel Xeon).", "r²SCAN relaxation of a reaction's end in our DFT code, 4 runs (285 atoms): 180 to 457 s each on 16 vCPUs (AMD EPYC, Intel Xeon).", "r²SCAN elastic band in our DFT code (285 atoms): 1,078 s on 32 vCPUs (Intel Xeon).", "HSE06 relaxation in our DFT code (285 atoms): 463 s on 32 vCPUs (AMD EPYC).", "HSE06 single point with a search for lower states in our DFT code (285 atoms): 61 s on one H200.", "HSE06 relaxation of a reaction's end in our DFT code (285 atoms): 375 s on 32 vCPUs (AMD EPYC).", "HSE06 relaxation of a reaction's end in our DFT code (285 atoms): 20 s on one H100.", "HSE06 elastic band in our DFT code (285 atoms): 117 s on one H100.", "HSE06 single point with a search for lower states in our DFT code, 3 runs (285 atoms): 60 to 80 s each on one H100.", "HISS single point with a search for lower states in our DFT code, 3 runs (285 atoms): 77 to 100 s each on one H100.", "HISS single point with a search for lower states in our DFT code (285 atoms): 80 s on one H200.", "r²SCAN displacements of hydrogen in our DFT code, 3 runs (285 atoms): 221 to 340 s each on 16 vCPUs (AMD EPYC, Intel Xeon)."]}